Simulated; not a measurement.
{"formula": "GeTe", "space_group": "Pnma", "property": "orbital make-up of the electronic states", "method": {"name": "r²SCAN+rVV10, with Löwdin's projections of the states", "program": "our DFT code", "known_error": "In our tests on 61 crystals, our DFT code and VASP agreed within 0.05 eV on a centre and 1 point on a share nine times in ten, but another choice of orbitals often changes a share by 10 to 60% of itself, and typically moves a centre by 0.1 eV, or by 0.3 for an early metal's d and 0.7 for a metal's p."}, "notes": ["Our DFT code projects the states on free atoms' orbitals, made orthogonal by Löwdin's method, and our own script averages over energy, so counts and shares are approximate.", "A shell's centre is the mean energy of the middle 80% of its filled states, over all its element's atoms, and its marks are the means around their 10% and 90% points. Its count includes its share of the bonds, so a formally empty shell has one too.", "Energies are from the valence-band top, and states are counted down to −17 eV. A shell may have gaps between its marks, so its centre is a mean and needn't be a level. Weight in a distant band can pull a mark far out, and the centre too.", "The shares of the highest filled and the lowest empty state are means over any states that are degenerate with them. Those within 0.3 eV can differ, since a flatter band nearby can outweigh that state.", "The rest of the states lies in shells that aren't named, such as most elements' outer s, or in no orbital, as between the atoms.", "These states are calculated without spin–orbit coupling, which would split Te 5p."], "caution": "The crystal's structure or ground state is in some doubt; see the notes after the results.", "values": {"filled_shells": {"Ge 4s": {"electrons_per_atom": 1.8, "centre_eV": -7.45, "lower_mark_eV": -11.4, "upper_mark_eV": -1.7}, "Ge 4p": {"electrons_per_atom": 2.2, "centre_eV": null, "lower_mark_eV": null, "upper_mark_eV": -1.2}, "Te 5s": {"electrons_per_atom": 1.8, "centre_eV": -11.42, "lower_mark_eV": -12.9, "upper_mark_eV": -6.6}, "Te 5p": {"electrons_per_atom": 4.1, "centre_eV": -3.03, "lower_mark_eV": -7.0, "upper_mark_eV": -1.1}}, "shares_within_0.3_eV_of_the_valence_band_top_percent": {"Te 5p": 65, "Ge 4s": 18, "Ge 4p": 14, "Te 5s": 1, "the rest": 2}, "shares_within_0.3_eV_of_the_conduction_band_bottom_percent": {"Ge 4p": 73, "Te 5p": 12, "Te 5s": 7, "Ge 4s": 5, "the rest": 4}, "shares_of_the_highest_filled_state_percent": {"Te 5p": 72, "Ge 4s": 21, "Ge 4p": 5, "the rest": 2}, "shares_of_the_lowest_empty_state_percent": {"Ge 4p": 76, "Te 5p": 9, "Te 5s": 7, "Ge 4s": 4, "the rest": 4}}, "structure": {"cell": {"a": 11.819, "b": 4.141, "c": 4.633}, "sites": [["Ge", "4c", 0.13, 0.25, 0.0944], ["Te", "4c", 0.358, 0.25, 0.9926]], "relaxed_in": "r²SCAN+rVV10", "starting_structure": "a calculated one from the Materials Project"}, "ground_state": {"method": "r²SCAN+rVV10", "program": "our DFT code", "energy_above_hull_meV_per_atom": 57, "magnetic_order": "none"}, "notes_on_the_results": {"notes": ["Part of Ge 4p lies far down, among the s bands, which pull its lower mark down to −10.1 eV, and can pull its centre too, which comes out at −3.53 eV, so neither is given as a value.", "The remaining notes are on the crystal's structure and ground state.", "Started from a learned potential's guess instead, DFT relaxes the crystal into another form, with space group Pnma and 26.71 Å³ per atom, which is 15 meV per atom lower.", "The crystal lies 57 meV per atom above another structure of this formula, one from Alexandria in space group R-3m.", "Another structure of this formula, one from the Materials Project in space group R3m, lies 32 meV per atom below the crystal.", "In r²SCAN+rVV10, a gap as narrow as this crystal's is often half the real one, or less."]}, "run_times": {"this_property": ["Our DFT code, r²SCAN+rVV10 single point with density of states (8 atoms, 147 k-points, 840-point k-mesh for the density of states): 16 s on 16 vCPUs (AMD EPYC)."]}}